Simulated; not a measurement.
{"formula": "C2H8ONI", "space_group": "P-1", "property": "phonon spectrum", "method": {"name": "harmonic phonons by finite displacements in r²SCAN+rVV10", "program": "The DFT code for the forces and phonopy 4.13 for the interpolation, with our own scripts for the force constants and sums", "known_error": "In our tests of r²SCAN on insulators without moments, the highest optical frequency at Γ, without any longitudinal shift, was typically 1.3% from the measured one (91 crystals) and the entropy at 298 K 1.2% (62), with nine in ten within about 6 and 4%, but one soft polar mode was 30% too low."}, "notes": ["The force constants are from frozen waves at 8 distinct wavevectors, on a superlattice that is at least 9 Å across.", "The LO–TO splitting is from Born charges and ε∞ found by perturbation theory with r²SCAN.", "The optical frequencies at Γ are without the shift of the longitudinal modes.", "The sums over the modes are given whether or not the crystal survives to each temperature, and leave out anharmonicity and thermal expansion.", "The low modes, which move whole molecules or free atoms against one another, weren't tested against measurement.", "An instability between the calculated wavevectors could be missed, as could a weak one to a uniform strain.", "The Debye temperature is that of a Debye spectrum with the same mean frequency, and can lie far from the usual one, which rests on the sound waves.", "The dispersion's lines are in the reciprocal axes of the conventional cell, and run from Γ up to the wave that doubles the primitive cell. A point with * is interpolated, which is least sure for the lowest branches, and can make a real mode imaginary. At ζ = 0 the longitudinal modes have their shift for that direction. On a superlattice under 10 Å across, a low mode with * can be off by half or more, as one was in our test of HfVGe.", "Wavevectors q are in the reciprocal axes of the conventional cell.", "The values leave out spin–orbit coupling.", "The remaining notes are on the crystal's structure and ground state.", "In a crystal of molecules, the gap in r²SCAN+rVV10 was typically 35 to 45% narrower than by G₀W₀ in our tests.", "With spin–orbit coupling a gap in r²SCAN+rVV10 is usually too narrow, so it needn't be nearer the real one than the gap without."], "caution": "Some of these results are doubtful; see the notes after them.", "structure": {"cell": {"a": 4.616, "b": 7.452, "c": 8.106, "alpha": 85.34, "beta": 78.1, "gamma": 77.47}, "sites": [["C", "2i", 0.0635, 0.1897, 0.0856], ["C", "2i", 0.1249, 0.3536, 0.1604], ["H", "2i", 0.0136, 0.766, 0.0328], ["H", "2i", 0.0806, 0.541, 0.8064], ["H", "2i", 0.0696, 0.9991, 0.7489], ["H", "2i", 0.1007, 0.2437, 0.4084], ["H", "2i", 0.2702, 0.0845, 0.0565], ["H", "2i", 0.2918, 0.414, 0.0705], ["H", "2i", 0.2842, 0.4163, 0.3651], ["H", "2i", 0.4578, 0.2108, 0.2907], ["O", "2i", 0.1653, 0.8867, 0.8038], ["N", "2i", 0.2491, 0.3004, 0.3166], ["I", "2i", 0.3599, 0.756, 0.3353]], "relaxed_in": "r²SCAN+rVV10", "starting_structure": "a measured one from the Crystallography Open Database"}, "values": {"has_imaginary_modes": false, "highest_frequency_cm-1": 3507, "optical_frequencies_at_gamma_cm-1": [39, 50, 58, 83, 87, 95, 99, 109, 115, 126, 132, 158, 166, 176, 185, 250, 254, 316, 317, 413, 415, 495, 499, 507, 514, 832, 832, 868, 870, 965, 965, 1000, 1001, 1073, 1077, 1121, 1123, 1148, 1149, 1277, 1285, 1349, 1360, 1382, 1382, 1387, 1393, 1413, 1422, 1461, 1464, 1479, 1483, 1496, 1510, 1609, 1610, 1650, 1657, 3027, 3028, 3029, 3031, 3080, 3082, 3095, 3096, 3122, 3123, 3204, 3205, 3230, 3242, 3481, 3482], "highest_longitudinal_frequency_at_gamma_cm-1": 3507, "frequencies_at_zone_boundary_cm-1": {"q = (0, 0, 1/2)": [31, 34, 38, 48, 49, 55, 73, 86, 90, 106, 109, 119, 124, 129, 166, 168, 183, 184, 253, 254, 317, 320, 414, 416, 495, 500, 511, 515, 832, 832, 868, 870, 965, 966, 1001, 1001, 1076, 1078, 1119, 1127, 1147, 1150, 1277, 1284, 1348, 1360, 1382, 1382, 1386, 1394, 1415, 1420, 1462, 1464, 1479, 1483, 1497, 1514, 1608, 1611, 1650, 1658, 3028, 3028, 3029, 3031, 3080, 3082, 3095, 3096, 3122, 3124, 3206, 3206, 3231, 3252, 3483, 3483], "q = (0, 1/2, 0)": [33, 36, 38, 42, 54, 58, 79, 85, 96, 103, 103, 118, 128, 131, 159, 167, 180, 196, 251, 254, 320, 321, 416, 416, 500, 500, 505, 517, 830, 834, 868, 869, 964, 970, 1002, 1004, 1072, 1079, 1122, 1124, 1147, 1150, 1278, 1288, 1349, 1361, 1381, 1381, 1390, 1390, 1418, 1418, 1460, 1467, 1479, 1483, 1499, 1506, 1605, 1606, 1650, 1657, 3026, 3028, 3030, 3031, 3081, 3081, 3095, 3096, 3124, 3127, 3211, 3215, 3231, 3249, 3482, 3499], "q = (0, 1/2, 1/2)": [40, 42, 44, 45, 52, 61, 77, 79, 93, 94, 109, 121, 128, 130, 160, 172, 185, 190, 252, 255, 311, 328, 416, 417, 496, 502, 510, 512, 832, 833, 868, 869, 964, 970, 1001, 1005, 1072, 1079, 1123, 1123, 1148, 1148, 1277, 1288, 1349, 1359, 1380, 1382, 1389, 1391, 1416, 1420, 1460, 1468, 1479, 1483, 1499, 1506, 1603, 1604, 1650, 1657, 3027, 3028, 3029, 3031, 3081, 3081, 3095, 3096, 3123, 3128, 3212, 3215, 3234, 3245, 3483, 3489], "q = (1/2, 1/2, 0)": [41, 42, 50, 55, 57, 60, 88, 90, 101, 102, 103, 120, 123, 128, 130, 137, 204, 216, 254, 262, 312, 323, 403, 404, 500, 502, 514, 517, 831, 833, 869, 870, 973, 976, 1004, 1007, 1073, 1080, 1128, 1132, 1132, 1136, 1286, 1289, 1352, 1361, 1383, 1383, 1391, 1395, 1409, 1414, 1462, 1468, 1477, 1482, 1496, 1501, 1604, 1610, 1648, 1653, 3027, 3028, 3030, 3032, 3080, 3081, 3095, 3097, 3133, 3133, 3204, 3210, 3232, 3245, 3478, 3479], "q = (1/2, 0, 1/2)": [41, 48, 49, 53, 57, 60, 85, 88, 100, 100, 110, 119, 122, 127, 131, 138, 203, 204, 256, 258, 319, 323, 400, 406, 498, 498, 508, 522, 831, 833, 870, 870, 972, 978, 1006, 1007, 1074, 1078, 1126, 1127, 1134, 1137, 1285, 1288, 1352, 1362, 1382, 1386, 1391, 1395, 1412, 1413, 1460, 1469, 1477, 1484, 1497, 1502, 1609, 1622, 1645, 1655, 3026, 3028, 3031, 3032, 3081, 3081, 3095, 3097, 3132, 3136, 3202, 3206, 3232, 3243, 3476, 3484], "q = (1/2, 1/2, 1/2)": [42, 43, 46, 54, 55, 60, 91, 92, 99, 102, 104, 117, 125, 126, 132, 137, 210, 210, 252, 264, 312, 322, 401, 405, 502, 502, 506, 524, 832, 832, 868, 872, 974, 974, 1004, 1007, 1073, 1079, 1127, 1132, 1134, 1134, 1283, 1294, 1352, 1362, 1383, 1383, 1390, 1394, 1410, 1414, 1461, 1470, 1478, 1482, 1496, 1502, 1604, 1610, 1648, 1653, 3026, 3028, 3030, 3032, 3080, 3081, 3095, 3097, 3132, 3134, 3204, 3209, 3231, 3245, 3478, 3481], "q = (1/2, 0, 0)": [44, 48, 49, 54, 58, 60, 81, 94, 96, 101, 114, 117, 119, 130, 131, 137, 203, 204, 256, 257, 317, 323, 402, 404, 497, 499, 514, 516, 832, 833, 868, 870, 975, 976, 1005, 1007, 1074, 1079, 1122, 1132, 1133, 1137, 1285, 1287, 1352, 1360, 1382, 1385, 1391, 1395, 1412, 1412, 1460, 1467, 1477, 1483, 1496, 1502, 1610, 1621, 1645, 1655, 3027, 3028, 3031, 3032, 3081, 3081, 3095, 3097, 3131, 3136, 3202, 3206, 3233, 3243, 3479, 3481]}, "dispersion_cm-1": {"(ζ, 0, 0)": {"ζ = 0": [0, 0, 0, 39, 50, 58, 83, 91, 98, 99, 113, 115, 127, 132, 166, 166, 176, 190, 255, 266, 317, 319, 415, 416, 495, 500, 507, 514, 832, 832, 868, 871, 965, 965, 999, 1006, 1074, 1077, 1121, 1127, 1148, 1151, 1277, 1286, 1349, 1360, 1382, 1383, 1390, 1393, 1413, 1422, 1461, 1464, 1479, 1483, 1496, 1510, 1609, 1610, 1653, 1657, 3027, 3028, 3029, 3031, 3080, 3082, 3095, 3097, 3123, 3139, 3205, 3206, 3230, 3258, 3481, 3490], "ζ = 1/4*": [28, 33, 44, 50, 57, 63, 80, 90, 98, 102, 111, 115, 126, 132, 145, 152, 193, 194, 250, 264, 314, 321, 409, 411, 495, 501, 511, 516, 831, 833, 868, 871, 969, 970, 1002, 1007, 1074, 1078, 1122, 1129, 1141, 1145, 1282, 1287, 1350, 1360, 1382, 1387, 1389, 1393, 1412, 1418, 1460, 1467, 1478, 1482, 1496, 1506, 1609, 1616, 1648, 1657, 3027, 3028, 3030, 3031, 3080, 3082, 3095, 3097, 3127, 3138, 3204, 3206, 3232, 3250, 3480, 3485], "ζ = 1/2": [44, 48, 49, 54, 58, 60, 81, 94, 96, 101, 114, 117, 119, 130, 131, 137, 203, 204, 256, 257, 317, 323, 402, 404, 497, 499, 514, 516, 832, 833, 868, 870, 975, 976, 1005, 1007, 1074, 1079, 1122, 1132, 1133, 1137, 1285, 1287, 1352, 1360, 1382, 1385, 1391, 1395, 1412, 1412, 1460, 1467, 1477, 1483, 1496, 1502, 1610, 1621, 1645, 1655, 3027, 3028, 3031, 3032, 3081, 3081, 3095, 3097, 3131, 3136, 3202, 3206, 3233, 3243, 3479, 3481]}, "(0, ζ, 0)": {"ζ = 0": [0, 0, 0, 39, 50, 58, 83, 87, 97, 99, 115, 120, 126, 132, 162, 166, 176, 199, 250, 255, 317, 326, 413, 415, 495, 499, 507, 518, 832, 832, 868, 870, 965, 968, 999, 1005, 1075, 1077, 1121, 1126, 1148, 1150, 1277, 1286, 1349, 1360, 1382, 1382, 1387, 1393, 1413, 1422, 1461, 1464, 1479, 1484, 1496, 1511, 1609, 1610, 1650, 1657, 3027, 3028, 3029, 3031, 3080, 3082, 3095, 3096, 3123, 3128, 3205, 3217, 3230, 3251, 3481, 3499], "ζ = 1/4*": [19, 23, 33, 41, 52, 56, 80, 86, 95, 102, 108, 120, 129, 131, 160, 167, 178, 197, 250, 254, 318, 324, 414, 416, 497, 499, 506, 518, 831, 833, 868, 870, 964, 969, 1001, 1004, 1073, 1078, 1121, 1125, 1147, 1150, 1278, 1287, 1349, 1360, 1381, 1382, 1388, 1392, 1415, 1421, 1460, 1465, 1479, 1483, 1497, 1509, 1607, 1608, 1650, 1657, 3027, 3028, 3029, 3031, 3081, 3082, 3095, 3096, 3123, 3128, 3207, 3217, 3230, 3250, 3481, 3499], "ζ = 1/2": [33, 36, 38, 42, 54, 58, 79, 85, 96, 103, 103, 118, 128, 131, 159, 167, 180, 196, 251, 254, 320, 321, 416, 416, 500, 500, 505, 517, 830, 834, 868, 869, 964, 970, 1002, 1004, 1072, 1079, 1122, 1124, 1147, 1150, 1278, 1288, 1349, 1361, 1381, 1381, 1390, 1390, 1418, 1418, 1460, 1467, 1479, 1483, 1499, 1506, 1605, 1606, 1650, 1657, 3026, 3028, 3030, 3031, 3081, 3081, 3095, 3096, 3124, 3127, 3211, 3215, 3231, 3249, 3482, 3499]}, "(0, 0, ζ)": {"ζ = 0": [0, 0, 0, 39, 50, 58, 83, 87, 98, 99, 115, 115, 129, 132, 166, 171, 176, 185, 252, 255, 317, 322, 414, 415, 495, 501, 507, 520, 832, 832, 868, 871, 965, 966, 999, 1002, 1076, 1077, 1121, 1124, 1148, 1149, 1277, 1285, 1349, 1360, 1382, 1382, 1387, 1393, 1413, 1422, 1463, 1464, 1479, 1483, 1496, 1515, 1609, 1611, 1650, 1657, 3028, 3028, 3029, 3031, 3080, 3082, 3095, 3097, 3123, 3123, 3205, 3207, 3230, 3253, 3481, 3486], "ζ = 1/4*": [19, 22, 31, 41, 50, 56, 77, 87, 96, 102, 110, 118, 127, 130, 166, 170, 179, 185, 252, 254, 317, 321, 414, 416, 495, 500, 509, 518, 832, 832, 868, 870, 965, 966, 1000, 1002, 1076, 1078, 1120, 1126, 1147, 1149, 1277, 1285, 1349, 1360, 1382, 1382, 1386, 1394, 1414, 1421, 1462, 1464, 1479, 1483, 1496, 1515, 1609, 1611, 1650, 1657, 3028, 3028, 3029, 3031, 3080, 3082, 3095, 3096, 3122, 3124, 3205, 3207, 3230, 3252, 3481, 3485], "ζ = 1/2": [31, 34, 38, 48, 49, 55, 73, 86, 90, 106, 109, 119, 124, 129, 166, 168, 183, 184, 253, 254, 317, 320, 414, 416, 495, 500, 511, 515, 832, 832, 868, 870, 965, 966, 1001, 1001, 1076, 1078, 1119, 1127, 1147, 1150, 1277, 1284, 1348, 1360, 1382, 1382, 1386, 1394, 1415, 1420, 1462, 1464, 1479, 1483, 1497, 1514, 1608, 1611, 1650, 1658, 3028, 3028, 3029, 3031, 3080, 3082, 3095, 3096, 3122, 3124, 3206, 3206, 3231, 3252, 3483, 3483]}}, "density_of_states": {"bin_width_cm-1": 200, "percent_of_modes": [22, 6, 8, 0, 8, 10, 10, 10, 5, 0, 0, 0, 0, 0, 0, 13, 5, 3]}, "mean_frequency_cm-1": 1276, "mean_frequency_by_element_cm-1": {"C": 818, "H": 1720, "O": 437, "N": 699, "I": 57}, "debye_temperature_of_the_mean_frequency_K": 2447, "widest_gap_cm-1": 1368, "branch_groups": [{"branches": 6, "range_cm-1": [0, 64], "kinetic_energy_percent": {"I": 84}}, {"branches": 12, "range_cm-1": [73, 216], "kinetic_energy_percent": {"C": 29, "O": 23, "N": 20, "H": 19}}, {"branches": 2, "range_cm-1": [248, 268], "kinetic_energy_percent": {"O": 35, "N": 29, "H": 27}}, {"branches": 2, "range_cm-1": [310, 332], "kinetic_energy_percent": {"H": 48, "O": 24, "C": 15, "N": 13}}, {"branches": 2, "range_cm-1": [400, 417], "kinetic_energy_percent": {"H": 89}}, {"branches": 4, "range_cm-1": [493, 527], "kinetic_energy_percent": {"H": 69, "C": 19}}, {"branches": 2, "range_cm-1": [830, 834], "kinetic_energy_percent": {"H": 63, "C": 25, "O": 11}}, {"branches": 2, "range_cm-1": [868, 872], "kinetic_energy_percent": {"C": 42, "H": 34, "N": 22}}, {"branches": 2, "range_cm-1": [963, 978], "kinetic_energy_percent": {"H": 75, "C": 19}}, {"branches": 2, "range_cm-1": [999, 1012], "kinetic_energy_percent": {"H": 41, "C": 30, "O": 19}}, {"branches": 2, "range_cm-1": [1072, 1081], "kinetic_energy_percent": {"C": 55, "H": 21, "O": 13, "N": 11}}, {"branches": 4, "range_cm-1": [1119, 1151], "kinetic_energy_percent": {"H": 69, "C": 22}}, {"branches": 2, "range_cm-1": [1277, 1294], "kinetic_energy_percent": {"H": 76, "C": 19}}, {"branches": 1, "range_cm-1": [1348, 1352], "kinetic_energy_percent": {"H": 81}}, {"branches": 1, "range_cm-1": [1359, 1362], "kinetic_energy_percent": {"H": 79, "C": 12}}, {"branches": 4, "range_cm-1": [1380, 1395], "kinetic_energy_percent": {"H": 82, "C": 13}}, {"branches": 2, "range_cm-1": [1409, 1423], "kinetic_energy_percent": {"H": 72, "C": 26}}, {"branches": 2, "range_cm-1": [1459, 1470], "kinetic_energy_percent": {"H": 93}}, {"branches": 2, "range_cm-1": [1477, 1484], "kinetic_energy_percent": {"H": 92}}, {"branches": 2, "range_cm-1": [1495, 1516], "kinetic_energy_percent": {"H": 86, "N": 13}}, {"branches": 2, "range_cm-1": [1603, 1622], "kinetic_energy_percent": {"H": 97}}, {"branches": 2, "range_cm-1": [1645, 1658], "kinetic_energy_percent": {"H": 97}}, {"branches": 4, "range_cm-1": [3026, 3032], "kinetic_energy_percent": {"H": 95}}, {"branches": 2, "range_cm-1": [3080, 3082], "kinetic_energy_percent": {"H": 90}}, {"branches": 2, "range_cm-1": [3095, 3097], "kinetic_energy_percent": {"H": 90}}, {"branches": 2, "range_cm-1": [3122, 3141], "kinetic_energy_percent": {"H": 94}}, {"branches": 4, "range_cm-1": [3202, 3270], "kinetic_energy_percent": {"H": 93}}, {"branches": 2, "range_cm-1": [3476, 3507], "kinetic_energy_percent": {"H": 94}}], "zero_point_energy_meV_per_atom": 237.3, "vibrational_free_energy_meV_per_atom": {"50 K": 237, "100 K": 235, "200 K": 227, "298 K": 216, "600 K": 163, "1000 K": 59}, "vibrational_entropy_J_per_K_mol_atoms": {"50 K": 2.2, "100 K": 5.1, "200 K": 9.5, "298 K": 12.7, "600 K": 20.8, "1000 K": 29.1}, "isochoric_heat_capacity_J_per_K_mol_atoms": {"50 K": 3.2, "100 K": 5.2, "200 K": 7.4, "298 K": 9.2, "600 K": 14.2, "1000 K": 18.3}, "isochoric_specific_heat_at_298_K_J_per_g_K": 0.63, "mean_on_site_force_constant_N_per_m": {"C": 829, "H": 241, "O": 491, "N": 957, "I": 31}, "rms_displacement_along_one_axis_at_298_K_Å": {"C": 0.183, "H": 0.242, "O": 0.194, "N": 0.182, "I": 0.179}, "rms_displacement_along_one_axis_at_0_K_Å": {"C": 0.076, "H": 0.146, "O": 0.081, "N": 0.077, "I": 0.053}, "rms_displacement_by_axis_at_298_K_Å": {"C": {"a": 0.196, "b": 0.171, "c": 0.181}, "H": {"a": 0.248, "b": 0.235, "c": 0.241}, "O": {"a": 0.187, "b": 0.177, "c": 0.222}, "N": {"a": 0.176, "b": 0.187, "c": 0.181}, "I": {"a": 0.18, "b": 0.176, "c": 0.184}}}, "ground_state": {"method": "r²SCAN+rVV10", "program": "dft", "energy_above_hull_meV_per_atom": 100, "magnetic_order": "none"}, "notes_on_the_results": {"notes": ["The zone's boundary is listed only where a wave doubles the cell. The softest mode there has 70% of its kinetic energy on I and 12% on C, and moves the atoms mostly along b.", "The displacements are rough, since they rest on long waves that slide layers, chains or molecules past one another."]}, "run_times": {"this_property": ["r²SCAN+rVV10 single point, 352 runs: from 5 s (26 atoms, 48 k-points) to 35 s (52 atoms, 24 k-points) on 16 vCPUs, summing to 54 min.", "r²SCAN DFPT permittivity and Born charges with their ground state (26 atoms, 40 k-points, further k-points of its own for the field's response): 13 s on 16 vCPUs (AMD EPYC).", "phonopy, phonon spectrum and thermal properties from given force constants (26 atoms): 56 s on 4 vCPUs (Intel Xeon).", "phonopy, phonon density of states from given force constants (26 atoms): 18 s on 4 vCPUs (Intel Xeon).", "phonopy, phonon dispersion from given force constants (26 atoms): 2 s on 4 vCPUs (Intel Xeon).", "Together these used 14 vCPU-hours."]}}